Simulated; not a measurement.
{"material": "amorphous Lu₂O₃ on InSb", "family": "amorphous insulators on silicon, germanium and other cubic channels", "design": {"channel": "InSb", "host": "Lu", "guest": null, "share": 0.4, "nitrogen": 0}, "what": "one periodic stack of amorphous Lu₂O₃ and InSb(001), with two interfaces", "formula": "In48Lu70O117Sb40", "method": "A stack is periodic, with two abrupt interfaces on InSb(001), and has no native oxide, interlayer, hydrogen or fixed charge. Both of the channel's faces end in In. The insulator has just enough extra anions to take the electrons of the faces' cut bonds. The insulator was melted and quenched between the faces by the learned potential PET-MAD, with every mass set to 25 u, under restraints that keep the channel whole, its back bonds free of anions, the anions apart and the film unpolarised. Then r²SCAN relaxed it for up to about eight steps at one k-point, with the channel's inner planes held, and lined up the two sides by the potentials at their atoms. The insulator's edges are medians over 6 cells of the glass alone, which PET-MAD quenched and r²SCAN relaxed. They are from PBE0 with 1/ε∞ of exact exchange, in one snapshot of PET-MAD's zero-point and 300 K vibrations. The channel's edges are HSE06's at r²SCAN's lattice, with the valence edge raised as spin–orbit coupling raises r²SCAN's. The code is our DFT code, but for the channel's lattice and spin–orbit shift and the glass's ε∞, which are VASP's.", "check_against_measurements": {"summary": "This method failed its check, against internal photoemission from one group on 12 channels and photoemission from seven groups on silicon. Between channels, a change in the insulator's conduction edge over the channel's valence edge was 0.68 eV off (root mean square), where 0.5 was allowed and predicting no change gives 0.70. A change of insulator was 0.69 eV off for electrons, against 0.64, and 0.87 for holes, against 0.92. Without silica, both were about twice as far off as predicting no change. Against internal photoemission, the conduction edges of insulators other than silica lay 0.5 eV too low on silicon, on average, and 0.5 eV too high on germanium. Barriers for holes were 0.7 eV too high on average, and Al₂O₃'s and HfO₂'s on silicon 0.9 to 2.3 eV too high. Nine of the alloy channels weren't compared, SiGe among them. The channel's gap, which the barrier for electrons subtracts, is unchecked, as are the density, the permittivity and the bonds.", "properties": {}}, "caveats": ["The potential feels no long-range field, and it sets where the ions near the interface end up, and so the interface's dipole. Melting eight pairs again in r²SCAN moved their mean barriers by up to 0.7 eV, and the standard errors leave that out.", "A stack has a gap if r²SCAN gives it over 0.3 eV at its one k-point. The others are averaged in, and the mean is unsound if they are the majority.", "By our own rule, a cell is partly crystallised if its cations' strongest Bragg peak is over half a perfect crystal's. Glassy ones have 0.15 to 0.4 of it, and some lie between.", "The hybrid's gaps of these glasses can miss those of real films by about 2 eV either way. Silica's is 9.9 eV against a measured 8.9 (Afanas'ev and Stesmans, 2000)."], "caution": "Some of these results are doubtful; see the notes after them.", "this_stack": {"electron_barrier_ev": 2.744, "hole_barrier_ev": 2.733, "r2scan_gap_at_one_k_point_ev": 0.94}, "mean_of_all_stacks": {"electron_barrier_ev": 2.969, "hole_barrier_ev": 2.509, "percent_with_a_gap": 100.0}, "partly_crystallised": false, "strongest_bragg_peak_of_the_cations": 0.218, "mean_atom_of_the_channel_faces": {"bonds_to_insulator_anions": 2.25, "bonds_to_insulator_cations": 0.188, "bonds_along_the_face": 0.0, "share_with_under_four_bonds": 0.062}, "largest_force_left_ev_angstrom": 0.101, "quench_ps": 13.8, "structure_from_learned_potential": {"lattice_angstrom": [[13.113, 0.0, 0.0], [0.0, 13.113, 0.0], [0.0, 0.0, 34.037]], "sites_fractional": [["In", 0.9682, 0.9734, 0.4703], ["In", 0.2951, 0.2479, 0.4961], ["In", 0.977, 0.4843, 0.4651], ["In", 0.2408, 0.7757, 0.487], ["In", 0.4644, 0.9712, 0.4699], ["In", 0.7875, 0.2862, 0.4987], ["In", 0.5055, 0.5251, 0.4746], ["In", 0.7544, 0.7445, 0.4757], ["Sb", 0.1312, 0.3554, 0.4363], ["Sb", 0.3664, 0.1321, 0.4325], ["Sb", 0.1192, 0.8699, 0.4295], ["Sb", 0.3522, 0.6323, 0.4372], ["Sb", 0.6271, 0.3673, 0.4388], ["Sb", 0.8611, 0.1373, 0.4374], ["Sb", 0.6215, 0.8684, 0.4315], ["Sb", 0.871, 0.6289, 0.4234], ["In", 0.9979, 0.2478, 0.3861], ["In", 0.2454, 0.9988, 0.3841], ["In", 0.0013, 0.749, 0.3807], ["In", 0.2394, 0.4924, 0.3871], ["In", 0.5039, 0.2524, 0.3857], ["In", 0.7471, 0.0027, 0.3867], ["In", 0.492, 0.7428, 0.3861], ["In", 0.7413, 0.4906, 0.3847], ["Sb", 0.125, 0.125, 0.3371], ["Sb", 0.375, 0.375, 0.3371], ["Sb", 0.125, 0.625, 0.3371], ["Sb", 0.375, 0.875, 0.3371], ["Sb", 0.625, 0.125, 0.3371], ["Sb", 0.875, 0.375, 0.3371], ["Sb", 0.625, 0.625, 0.3371], ["Sb", 0.875, 0.875, 0.3371], ["In", 0.0, 0.0, 0.2889], ["In", 0.25, 0.25, 0.2889], ["In", 0.0, 0.5, 0.2889], ["In", 0.25, 0.75, 0.2889], ["In", 0.5, 0.0, 0.2889], ["In", 0.75, 0.25, 0.2889], ["In", 0.5, 0.5, 0.2889], ["In", 0.75, 0.75, 0.2889], ["Sb", 0.125, 0.375, 0.2408], ["Sb", 0.375, 0.125, 0.2408], ["Sb", 0.125, 0.875, 0.2408], ["Sb", 0.375, 0.625, 0.2408], ["Sb", 0.625, 0.375, 0.2408], ["Sb", 0.875, 0.125, 0.2408], ["Sb", 0.625, 0.875, 0.2408], ["Sb", 0.875, 0.625, 0.2408], ["In", 0.0, 0.25, 0.1926], ["In", 0.25, 0.0, 0.1926], ["In", 0.0, 0.75, 0.1926], ["In", 0.25, 0.5, 0.1926], ["In", 0.5, 0.25, 0.1926], ["In", 0.75, 0.0, 0.1926], ["In", 0.5, 0.75, 0.1926], ["In", 0.75, 0.5, 0.1926], ["Sb", 0.125, 0.125, 0.1445], ["Sb", 0.375, 0.375, 0.1445], ["Sb", 0.125, 0.625, 0.1445], ["Sb", 0.375, 0.875, 0.1445], ["Sb", 0.625, 0.125, 0.1445], ["Sb", 0.875, 0.375, 0.1445], ["Sb", 0.625, 0.625, 0.1445], ["Sb", 0.875, 0.875, 0.1445], ["In", 0.0027, 0.9987, 0.0953], ["In", 0.2418, 0.2568, 0.0956], ["In", 0.0066, 0.4955, 0.0966], ["In", 0.2425, 0.7567, 0.0959], ["In", 0.5066, 0.9927, 0.0961], ["In", 0.7465, 0.2544, 0.0974], ["In", 0.5036, 0.5004, 0.0964], ["In", 0.7456, 0.7529, 0.0962], ["Sb", 0.1396, 0.3925, 0.0433], ["Sb", 0.3602, 0.1097, 0.0546], ["Sb", 0.1292, 0.8843, 0.0418], ["Sb", 0.3879, 0.6452, 0.0517], ["Sb", 0.6152, 0.3638, 0.0475], ["Sb", 0.8803, 0.1387, 0.0503], ["Sb", 0.6394, 0.8876, 0.0432], ["Sb", 0.8618, 0.6082, 0.053], ["In", 0.9803, 0.2885, 0.0046], ["In", 0.2683, 0.0103, 0.9907], ["In", 0.9758, 0.7546, 0.015], ["In", 0.3237, 0.4833, 0.0051], ["In", 0.4841, 0.2211, 0.0054], ["In", 0.7425, 0.0482, 0.9985], ["In", 0.4843, 0.791, 0.9997], ["In", 0.7502, 0.4729, 0.0003], ["O", 0.0154, 0.3555, 0.8648], ["Lu", 0.1103, 0.9179, 0.5693], ["O", 0.3755, 0.0912, 0.8387], ["O", 0.9029, 0.7626, 0.963], ["O", 0.9176, 0.5578, 0.5901], ["O", 0.5432, 0.4058, 0.909], ["O", 0.7752, 0.7597, 0.8969], ["Lu", 0.2841, 0.1749, 0.7923], ["O", 0.2978, 0.1118, 0.733], ["Lu", 0.7052, 0.4438, 0.7166], ["Lu", 0.5436, 0.5702, 0.9263], ["O", 0.3291, 0.1366, 0.6394], ["Lu", 0.8321, 0.6402, 0.929], ["Lu", 0.4164, 0.5144, 0.6711], ["O", 0.8792, 0.3984, 0.9787], ["Lu", 0.1844, 0.3695, 0.8673], ["Lu", 0.4846, 0.1791, 0.6489], ["O", 0.2062, 0.0868, 0.9444], ["Lu", 0.6248, 0.845, 0.7685], ["Lu", 0.9784, 0.7575, 0.6485], ["O", 0.5203, 0.0489, 0.6069], ["O", 0.7624, 0.7783, 0.7279], ["Lu", 0.8614, 0.8802, 0.5566], ["Lu", 0.0133, 0.3958, 0.7361], ["O", 0.5525, 0.2944, 0.8276], ["Lu", 0.8887, 0.8845, 0.9187], ["O", 0.3896, 0.2195, 0.5498], ["O", 0.3259, 0.4011, 0.5111], ["O", 0.6135, 0.1557, 0.8868], ["O", 0.974, 0.774, 0.8819], ["O", 0.9668, 0.2664, 0.7046], ["Lu", 0.6743, 0.0004, 0.6135], ["O", 0.5427, 0.4769, 0.5323], ["O", 0.8042, 0.947, 0.8622], ["O", 0.7251, 0.1513, 0.8226], ["O", 0.4663, 0.8019, 0.8624], ["Lu", 0.6874, 0.5883, 0.8207], ["O", 0.6715, 0.5747, 0.5827], ["O", 0.4314, 0.6502, 0.7102], ["O", 0.5181, 0.7125, 0.7817], ["Lu", 0.1269, 0.6055, 0.7066], ["O", 0.6706, 0.9467, 0.6728], ["O", 0.1538, 0.1875, 0.8704], ["O", 0.4875, 0.8636, 0.7257], ["Lu", 0.8041, 0.2147, 0.5948], ["Lu", 0.3019, 0.1339, 0.8938], ["O", 0.7382, 0.3605, 0.5591], ["Lu", 0.1778, 0.4563, 0.6322], ["Lu", 0.3676, 0.7582, 0.7575], ["O", 0.7434, 0.1265, 0.6434], ["Lu", 0.4356, 0.0223, 0.7425], ["Lu", 0.7275, 0.7985, 0.6659], ["O", 0.9375, 0.1246, 0.8665], ["Lu", 0.6265, 0.811, 0.8787], ["Lu", 0.1309, 0.8343, 0.8862], ["O", 0.638, 0.6185, 0.4805], ["O", 0.8701, 0.4938, 0.7183], ["Lu", 0.1354, 0.9353, 0.7865], ["Lu", 0.2631, 0.7186, 0.6002], ["Lu", 0.5418, 0.0779, 0.9319], ["O", 0.2878, 0.3902, 0.5904], ["Lu", 0.7808, 0.1122, 0.8893], ["Lu", 0.6404, 0.4194, 0.6068], ["Lu", 0.9258, 0.4084, 0.5615], ["O", 0.2459, 0.737, 0.9128], ["Lu", 0.8657, 0.7873, 0.8363], ["O", 0.5414, 0.5172, 0.8151], ["O", 0.7961, 0.0192, 0.9421], ["O", 0.2588, 0.3375, 0.8088], ["Lu", 0.1631, 0.8341, 0.6962], ["Lu", 0.3801, 0.9181, 0.8315], ["O", 0.5827, 0.7366, 0.6415], ["O", 0.1267, 0.8072, 0.8241], ["O", 0.4893, 0.4871, 0.6138], ["Lu", 0.7899, 0.2794, 0.7912], ["O", 0.9888, 0.7113, 0.7115], ["O", 0.5447, 0.278, 0.6007], ["Lu", 0.9151, 0.3556, 0.9184], ["O", 0.7257, 0.4533, 0.6562], ["O", 0.1753, 0.5421, 0.853], ["O", 0.3064, 0.8794, 0.675], ["O", 0.8593, 0.8742, 0.4952], ["Lu", 0.256, 0.226, 0.6925], ["Lu", 0.4039, 0.9033, 0.5574], ["O", 0.9262, 0.8944, 0.7924], ["O", 0.1561, 0.764, 0.5421], ["O", 0.5044, 0.0073, 0.5269], ["O", 0.2585, 0.4973, 0.6884], ["O", 0.3886, 0.53, 0.9511], ["O", 0.9117, 0.1561, 0.7818], ["Lu", 0.1915, 0.6537, 0.8061], ["O", 0.8653, 0.6249, 0.8076], ["O", 0.7035, 0.1081, 0.5642], ["O", 0.0679, 0.935, 0.7305], ["O", 0.3215, 0.7518, 0.8172], ["O", 0.743, 0.9772, 0.7563], ["O", 0.0908, 0.9026, 0.6395], ["O", 0.4089, 0.2928, 0.6861], ["O", 0.2836, 0.9379, 0.8825], ["O", 0.1651, 0.309, 0.7352], ["Lu", 0.83, 0.027, 0.8067], ["Lu", 0.1807, 0.4243, 0.5414], ["O", 0.3458, 0.8885, 0.5004], ["Lu", 0.0239, 0.1277, 0.7315], ["Lu", 0.5172, 0.6446, 0.5958], ["Lu", 0.022, 0.2112, 0.8272], ["O", 0.4545, 0.1705, 0.7743], ["Lu", 0.266, 0.5748, 0.9064], ["O", 0.5421, 0.9321, 0.9098], ["Lu", 0.8827, 0.5, 0.6527], ["Lu", 0.5129, 0.2865, 0.7364], ["O", 0.39, 0.3445, 0.9922], ["O", 0.8844, 0.8777, 0.6645], ["O", 0.1234, 0.1049, 0.7902], ["Lu", 0.5456, 0.1311, 0.8255], ["Lu", 0.6507, 0.3269, 0.8753], ["Lu", 0.0338, 0.1405, 0.5534], ["O", 0.9991, 0.2342, 0.9479], ["O", 0.1797, 0.5759, 0.5831], ["Lu", 0.0163, 0.2817, 0.646], ["O", 0.957, 0.1629, 0.6122], ["O", 0.9552, 0.9855, 0.5824], ["Lu", 0.5434, 0.1412, 0.557], ["O", 0.0715, 0.3818, 0.5884], ["O", 0.109, 0.1049, 0.6747], ["O", 0.1605, 0.0781, 0.589], ["O", 0.2065, 0.7264, 0.7397], ["O", 0.0444, 0.5097, 0.5213], ["O", 0.6999, 0.5655, 0.9539], ["O", 0.1666, 0.2498, 0.5359], ["O", 0.789, 0.2733, 0.9012], ["O", 0.9572, 0.7664, 0.5829], ["O", 0.4999, 0.7268, 0.9442], ["O", 0.2684, 0.8969, 0.5917], ["O", 0.6897, 0.5717, 0.7559], ["O", 0.7597, 0.4204, 0.8309], ["Lu", 0.4486, 0.7791, 0.6735], ["Lu", 0.7957, 0.674, 0.5898], ["Lu", 0.4275, 0.3967, 0.8311], ["O", 0.0443, 0.4742, 0.6722], ["O", 0.8362, 0.6672, 0.6517], ["O", 0.6995, 0.7745, 0.8191], ["O", 0.4145, 0.7467, 0.5667], ["Lu", 0.2522, 0.2218, 0.5922], ["O", 0.1155, 0.5253, 0.7612], ["Lu", 0.9181, 0.4765, 0.8361], ["Lu", 0.0609, 0.1109, 0.9156], ["Lu", 0.3896, 0.3625, 0.9294], ["O", 0.4169, 0.1763, 0.939], ["O", 0.4219, 0.3985, 0.7654], ["Lu", 0.4496, 0.6544, 0.8364], ["O", 0.8868, 0.5141, 0.896], ["O", 0.179, 0.2937, 0.6435], ["O", 0.5446, 0.456, 0.7067], ["O", 0.3807, 0.6545, 0.635], ["O", 0.9413, 0.3574, 0.7906], ["Lu", 0.3857, 0.8339, 0.9175], ["Lu", 0.7171, 0.0778, 0.7034], ["Lu", 0.9722, 0.0215, 0.647], ["O", 0.0633, 0.0069, 0.5184], ["O", 0.8824, 0.3555, 0.6204], ["Lu", 0.7076, 0.526, 0.5226], ["O", 0.8955, 0.0513, 0.705], ["O", 0.5996, 0.642, 0.8732], ["O", 0.3364, 0.5804, 0.7813], ["Lu", 0.8926, 0.8971, 0.7301], ["Lu", 0.2312, 0.0065, 0.6414], ["O", 0.9051, 0.2426, 0.54], ["O", 0.2288, 0.4212, 0.9232], ["O", 0.144, 0.7042, 0.6526], ["O", 0.3813, 0.9046, 0.9752], ["Lu", 0.045, 0.6399, 0.5576], ["Lu", 0.2614, 0.4355, 0.758], ["Lu", 0.5035, 0.5535, 0.7564], ["O", 0.5508, 0.1249, 0.7029], ["O", 0.3426, 0.2939, 0.8755], ["Lu", 0.4311, 0.3835, 0.5624], ["O", 0.8485, 0.4382, 0.5006], ["O", 0.3924, 0.5329, 0.8722], ["O", 0.7998, 0.6752, 0.5285], ["O", 0.7426, 0.8446, 0.5965], ["O", 0.0377, 0.951, 0.9154], ["Lu", 0.8464, 0.6421, 0.7439], ["O", 0.6888, 0.2955, 0.7423], ["O", 0.3036, 0.9263, 0.7743], ["O", 0.6087, 0.1268, 0.9844], ["O", 0.5256, 0.9697, 0.7967]]}, "structure_after_r2scan": {"lattice_angstrom": [[13.113, 0.0, 0.0], [0.0, 13.113, 0.0], [0.0, 0.0, 34.037]], "sites_fractional": [["In", 0.9714, 0.9672, 0.4703], ["In", 0.3015, 0.2411, 0.4977], ["In", 0.9798, 0.4771, 0.4658], ["In", 0.2447, 0.7726, 0.4882], ["In", 0.4671, 0.9636, 0.4722], ["In", 0.792, 0.2782, 0.5009], ["In", 0.5103, 0.5204, 0.4756], ["In", 0.759, 0.7365, 0.4765], ["Sb", 0.1329, 0.3503, 0.4363], ["Sb", 0.3721, 0.126, 0.4337], ["Sb", 0.1236, 0.8668, 0.4296], ["Sb", 0.356, 0.6286, 0.4382], ["Sb", 0.6284, 0.3627, 0.4393], ["Sb", 0.8638, 0.1335, 0.4385], ["Sb", 0.6235, 0.8634, 0.4329], ["Sb", 0.8761, 0.6242, 0.4239], ["In", 0.9968, 0.2465, 0.3861], ["In", 0.2463, 1.0, 0.3846], ["In", 0.0019, 0.749, 0.3807], ["In", 0.2392, 0.4915, 0.3877], ["In", 0.5037, 0.2516, 0.386], ["In", 0.7455, 0.0013, 0.3875], ["In", 0.4921, 0.7423, 0.3863], ["In", 0.7405, 0.4895, 0.3855], ["Sb", 0.125, 0.125, 0.3371], ["Sb", 0.375, 0.375, 0.3371], ["Sb", 0.125, 0.625, 0.3371], ["Sb", 0.375, 0.875, 0.3371], ["Sb", 0.625, 0.125, 0.3371], ["Sb", 0.875, 0.375, 0.3371], ["Sb", 0.625, 0.625, 0.3371], ["Sb", 0.875, 0.875, 0.3371], ["In", 0.0, 0.0, 0.2889], ["In", 0.25, 0.25, 0.2889], ["In", 0.0, 0.5, 0.2889], ["In", 0.25, 0.75, 0.2889], ["In", 0.5, 0.0, 0.2889], ["In", 0.75, 0.25, 0.2889], ["In", 0.5, 0.5, 0.2889], ["In", 0.75, 0.75, 0.2889], ["Sb", 0.125, 0.375, 0.2408], ["Sb", 0.375, 0.125, 0.2408], ["Sb", 0.125, 0.875, 0.2408], ["Sb", 0.375, 0.625, 0.2408], ["Sb", 0.625, 0.375, 0.2408], ["Sb", 0.875, 0.125, 0.2408], ["Sb", 0.625, 0.875, 0.2408], ["Sb", 0.875, 0.625, 0.2408], ["In", 0.0, 0.25, 0.1926], ["In", 0.25, 0.0, 0.1926], ["In", 0.0, 0.75, 0.1926], ["In", 0.25, 0.5, 0.1926], ["In", 0.5, 0.25, 0.1926], ["In", 0.75, 0.0, 0.1926], ["In", 0.5, 0.75, 0.1926], ["In", 0.75, 0.5, 0.1926], ["Sb", 0.125, 0.125, 0.1445], ["Sb", 0.375, 0.375, 0.1445], ["Sb", 0.125, 0.625, 0.1445], ["Sb", 0.375, 0.875, 0.1445], ["Sb", 0.625, 0.125, 0.1445], ["Sb", 0.875, 0.375, 0.1445], ["Sb", 0.625, 0.625, 0.1445], ["Sb", 0.875, 0.875, 0.1445], ["In", 0.0061, 0.9962, 0.0957], ["In", 0.2449, 0.2547, 0.0966], ["In", 0.0096, 0.4937, 0.0976], ["In", 0.2498, 0.7503, 0.0945], ["In", 0.5077, 0.9931, 0.0969], ["In", 0.7434, 0.2567, 0.0961], ["In", 0.5017, 0.5014, 0.0933], ["In", 0.7498, 0.749, 0.097], ["Sb", 0.1419, 0.389, 0.0448], ["Sb", 0.3694, 0.1168, 0.0552], ["Sb", 0.1389, 0.8881, 0.0427], ["Sb", 0.3794, 0.6338, 0.0443], ["Sb", 0.6159, 0.3654, 0.0436], ["Sb", 0.8826, 0.1359, 0.0517], ["Sb", 0.6439, 0.8861, 0.0464], ["Sb", 0.8716, 0.6108, 0.0538], ["In", 0.9847, 0.2842, 0.0071], ["In", 0.2838, 0.0137, 0.9917], ["In", 0.9833, 0.7618, 0.017], ["In", 0.3012, 0.4752, 0.9928], ["In", 0.4817, 0.2198, 0.9987], ["In", 0.7427, 0.0467, 0.0013], ["In", 0.493, 0.789, 0.0022], ["In", 0.7647, 0.4775, 0.0017], ["O", 0.0264, 0.3557, 0.8668], ["Lu", 0.1092, 0.9054, 0.5717], ["O", 0.3755, 0.0863, 0.8414], ["O", 0.9034, 0.7742, 0.9669], ["O", 0.9249, 0.5532, 0.5908], ["O", 0.5694, 0.4189, 0.9151], ["O", 0.7673, 0.7671, 0.9014], ["Lu", 0.2872, 0.1678, 0.7954], ["O", 0.3018, 0.1042, 0.7367], ["Lu", 0.7093, 0.4387, 0.7179], ["Lu", 0.5692, 0.583, 0.933], ["O", 0.331, 0.1268, 0.6409], ["Lu", 0.853, 0.6516, 0.9276], ["Lu", 0.4206, 0.5074, 0.6724], ["O", 0.8884, 0.3949, 0.9808], ["Lu", 0.194, 0.3672, 0.8716], ["Lu", 0.4874, 0.1726, 0.6491], ["O", 0.2137, 0.0828, 0.946], ["Lu", 0.6265, 0.8375, 0.7715], ["Lu", 0.9832, 0.7556, 0.6477], ["O", 0.5273, 0.0415, 0.6078], ["O", 0.7658, 0.7707, 0.7301], ["Lu", 0.868, 0.8768, 0.5554], ["Lu", 0.0144, 0.3888, 0.7378], ["O", 0.5524, 0.2828, 0.8334], ["Lu", 0.8805, 0.8913, 0.9208], ["O", 0.3948, 0.2123, 0.5514], ["O", 0.3325, 0.3939, 0.5123], ["O", 0.6212, 0.1569, 0.8911], ["O", 0.9631, 0.7606, 0.8879], ["O", 0.9716, 0.2565, 0.7068], ["Lu", 0.6836, 0.987, 0.6126], ["O", 0.546, 0.4731, 0.5335], ["O", 0.8195, 0.951, 0.8625], ["O", 0.7307, 0.1454, 0.8256], ["O", 0.4501, 0.7719, 0.8724], ["Lu", 0.6864, 0.5784, 0.8232], ["O", 0.6776, 0.5684, 0.5835], ["O", 0.4367, 0.6431, 0.7119], ["O", 0.5191, 0.7003, 0.7865], ["Lu", 0.1305, 0.5983, 0.7071], ["O", 0.6659, 0.9348, 0.6714], ["O", 0.1628, 0.19, 0.8736], ["O", 0.4916, 0.853, 0.7288], ["Lu", 0.8173, 0.2041, 0.5958], ["Lu", 0.3131, 0.1342, 0.8976], ["O", 0.7434, 0.353, 0.5596], ["Lu", 0.1835, 0.4508, 0.6331], ["Lu", 0.3722, 0.7486, 0.7609], ["O", 0.7861, 0.0908, 0.6424], ["Lu", 0.4352, 0.0073, 0.7481], ["Lu", 0.7317, 0.7882, 0.6688], ["O", 0.948, 0.134, 0.8724], ["Lu", 0.6136, 0.8003, 0.8823], ["Lu", 0.1209, 0.8284, 0.8889], ["O", 0.6423, 0.6136, 0.482], ["O", 0.8749, 0.4909, 0.7197], ["Lu", 0.155, 0.93, 0.7906], ["Lu", 0.2669, 0.7114, 0.6022], ["Lu", 0.5604, 0.0596, 0.9322], ["O", 0.2938, 0.3846, 0.5917], ["Lu", 0.7879, 0.1142, 0.8885], ["Lu", 0.6471, 0.4135, 0.6077], ["Lu", 0.933, 0.4022, 0.5627], ["O", 0.2287, 0.7324, 0.9207], ["Lu", 0.858, 0.7852, 0.8393], ["O", 0.5426, 0.5025, 0.8168], ["O", 0.7723, 0.0155, 0.9418], ["O", 0.2608, 0.3316, 0.8124], ["Lu", 0.1677, 0.8265, 0.6982], ["Lu", 0.3944, 0.9088, 0.8397], ["O", 0.5872, 0.728, 0.6433], ["O", 0.1209, 0.8018, 0.8265], ["O", 0.4954, 0.4802, 0.6151], ["Lu", 0.7945, 0.2747, 0.7942], ["O", 0.9944, 0.7182, 0.7124], ["O", 0.5505, 0.2713, 0.6022], ["Lu", 0.924, 0.353, 0.9199], ["O", 0.7318, 0.4456, 0.6572], ["O", 0.1689, 0.5434, 0.8551], ["O", 0.3101, 0.8745, 0.6773], ["O", 0.8605, 0.868, 0.494], ["Lu", 0.2596, 0.2168, 0.6947], ["Lu", 0.4057, 0.9004, 0.561], ["O", 0.9113, 0.8782, 0.7922], ["O", 0.1625, 0.756, 0.5422], ["O", 0.5093, 0.0003, 0.5285], ["O", 0.2616, 0.4922, 0.69], ["O", 0.4015, 0.5515, 0.9478], ["O", 0.9182, 0.1496, 0.7854], ["Lu", 0.1886, 0.6492, 0.8067], ["O", 0.8637, 0.621, 0.8109], ["O", 0.709, 0.1042, 0.5658], ["O", 0.0811, 0.9261, 0.7361], ["O", 0.3201, 0.7397, 0.8201], ["O", 0.726, 0.9753, 0.758], ["O", 0.0862, 0.8985, 0.6426], ["O", 0.4123, 0.2816, 0.6875], ["O", 0.2786, 0.9209, 0.8853], ["O", 0.1687, 0.301, 0.7373], ["Lu", 0.8287, 0.0193, 0.8037], ["Lu", 0.1871, 0.4176, 0.5425], ["O", 0.3488, 0.8842, 0.5033], ["Lu", 0.0307, 0.1183, 0.7346], ["Lu", 0.5221, 0.6386, 0.5972], ["Lu", 0.0292, 0.2101, 0.83], ["O", 0.4677, 0.1574, 0.7761], ["Lu", 0.2623, 0.5789, 0.9053], ["O", 0.5249, 0.948, 0.889], ["Lu", 0.8875, 0.4955, 0.6532], ["Lu", 0.5215, 0.2733, 0.7365], ["O", 0.3961, 0.3498, 0.9841], ["O", 0.8817, 0.8704, 0.6648], ["O", 0.1314, 0.0979, 0.7943], ["Lu", 0.5504, 0.1178, 0.8304], ["Lu", 0.6574, 0.3278, 0.8776], ["Lu", 0.0405, 0.1305, 0.554], ["O", 0.0073, 0.2313, 0.9509], ["O", 0.1844, 0.5694, 0.5838], ["Lu", 0.0241, 0.277, 0.6483], ["O", 0.9721, 0.1606, 0.6123], ["O", 0.9549, 0.9833, 0.5837], ["Lu", 0.5498, 0.1347, 0.5583], ["O", 0.078, 0.3767, 0.5894], ["O", 0.1126, 0.0992, 0.6772], ["O", 0.1668, 0.0686, 0.5891], ["O", 0.2113, 0.7176, 0.7412], ["O", 0.0504, 0.5016, 0.5213], ["O", 0.722, 0.5773, 0.9572], ["O", 0.1725, 0.2425, 0.5369], ["O", 0.7965, 0.2747, 0.9022], ["O", 0.9696, 0.7669, 0.5817], ["O", 0.5298, 0.7466, 0.945], ["O", 0.2673, 0.8853, 0.5945], ["O", 0.6928, 0.5657, 0.7582], ["O", 0.7632, 0.4173, 0.8335], ["Lu", 0.4532, 0.7734, 0.6754], ["Lu", 0.8001, 0.6694, 0.5895], ["Lu", 0.4281, 0.3816, 0.8287], ["O", 0.0476, 0.4652, 0.6735], ["O", 0.8413, 0.6617, 0.6515], ["O", 0.6955, 0.7694, 0.8237], ["O", 0.4209, 0.7449, 0.5695], ["Lu", 0.257, 0.2138, 0.5935], ["O", 0.1161, 0.5191, 0.7618], ["Lu", 0.9242, 0.4754, 0.8384], ["Lu", 0.0687, 0.1096, 0.9177], ["Lu", 0.412, 0.3918, 0.924], ["O", 0.4286, 0.1437, 0.9441], ["O", 0.4224, 0.3857, 0.7647], ["Lu", 0.4444, 0.6347, 0.8388], ["O", 0.8963, 0.5115, 0.8982], ["O", 0.1865, 0.2879, 0.6449], ["O", 0.5492, 0.4495, 0.7078], ["O", 0.3851, 0.6469, 0.6365], ["O", 0.9448, 0.3533, 0.7931], ["Lu", 0.3669, 0.8203, 0.9225], ["Lu", 0.7239, 0.0582, 0.7033], ["Lu", 0.9602, 0.0201, 0.6482], ["O", 0.0624, 0.9921, 0.52], ["O", 0.8874, 0.3484, 0.6214], ["Lu", 0.7134, 0.5185, 0.5231], ["O", 0.904, 0.034, 0.7116], ["O", 0.5991, 0.631, 0.8753], ["O", 0.3393, 0.5693, 0.7834], ["Lu", 0.9162, 0.8744, 0.7304], ["Lu", 0.2281, 0.001, 0.6433], ["O", 0.9114, 0.2348, 0.5413], ["O", 0.2308, 0.4372, 0.9319], ["O", 0.1483, 0.6983, 0.6533], ["O", 0.3894, 0.899, 0.9773], ["Lu", 0.0508, 0.6325, 0.5574], ["Lu", 0.2626, 0.4283, 0.7596], ["Lu", 0.5058, 0.5439, 0.7578], ["O", 0.5727, 0.1332, 0.6998], ["O", 0.3486, 0.2918, 0.8821], ["Lu", 0.4373, 0.377, 0.5641], ["O", 0.8541, 0.4296, 0.5012], ["O", 0.3777, 0.5028, 0.8704], ["O", 0.8098, 0.6634, 0.5282], ["O", 0.7481, 0.8359, 0.5943], ["O", 0.0328, 0.9497, 0.9167], ["Lu", 0.8454, 0.6346, 0.7478], ["O", 0.6936, 0.2965, 0.7466], ["O", 0.317, 0.9176, 0.7795], ["O", 0.6093, 0.1202, 0.9885], ["O", 0.5274, 0.9566, 0.8004]]}, "definitions": "The barrier for holes is the channel's valence edge less the insulator's, and that for electrons is the insulator's conduction edge less the channel's. By our own rule, the glass's valence edge passes over one filled level for every 20 anions, which in oxides usually puts it 0.2 to 0.7 eV under the highest, and with nitrogen can put it further. Its conduction edge passes over up to as many empty levels that are spread over fewer than ten atoms.", "notes_on_the_results": {"caveats": ["The channel has next to no gap in this calculation, and any that the real one has would lower the barrier for electrons."]}, "run_times": ["r²SCAN and HSE06 on the channel's crystal in our DFT code (8 atoms): 59 s on 16 vCPUs (AMD EPYC).", "melt, quench and vibrations of the glass with PET-MAD, 6 runs (100 atoms): 776 to 1,995 s each on 4 vCPUs (AMD EPYC, Intel Xeon).", "r²SCAN relaxation of the glass in our DFT code, 6 runs (100 atoms): 135 to 831 s each on 16 vCPUs (AMD EPYC).", "levels of the glass in our DFT code, once with HSE06 and twice with dielectric-dependent PBE0, 6 runs (100 atoms): 531 to 915 s each on 16 vCPUs (AMD EPYC, Intel Xeon).", "melt and quench of the insulator on the channel with PET-MAD, 10 runs (275 atoms): 845 to 1,840 s each on 16 vCPUs (AMD EPYC, Intel Xeon).", "r²SCAN relaxation of the stack in our DFT code, 10 runs (275 atoms): 967 to 2,506 s each on 16 vCPUs (AMD EPYC, Intel Xeon)."]}